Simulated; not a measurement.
{"formula": "TeSe2", "space_group": "R-3m", "property": "dielectric response", "method": {"name": "r²SCAN perturbation theory for the field, and r²SCAN+rVV10 finite displacements for the vibrations, at 0 K", "program": "dft", "known_error": "In our tests against measurements, in r²SCAN, electronic permittivities of main-group and closed-shell compounds were typically 4% too high (65 crystals), and static ones over 40 were from 6 to 130% too high, the largest worst (8, mostly measured at room temperature)."}, "notes": ["The indices and the reflectance, at normal incidence, hold well below the gap and above the vibrations, and the polarisability is by Clausius and Mossotti's relation. A single permittivity is a mean over directions, and the single index and the reflectance follow from the mean electronic permittivity. The principal indices are listed lowest first, and the birefringence is their spread.", "Tensors have x along a and y in the plane of a and b, and a Born tensor is that of the atom at its site's listed position, with a row for each direction of the field.", "The listed frequencies are harmonic, at Γ and transverse, with each degenerate set given once. Stability away from Γ wasn't calculated.", "The values leave out spin–orbit coupling."], "caution": "Some of these results are doubtful; see the notes after them.", "values": {"static_permittivity": 98.6, "electronic_permittivity": 15.9, "ionic_permittivity": 82.6, "refractive_index": 3.99, "principal_refractive_indices": [2.633, 4.52, 4.52], "birefringence": 1.887, "reflectance_below_the_gap": 0.359, "electronic_polarisability_Å3_per_formula_unit": 18.2, "static_permittivity_tensor": [[144, 0, 0], [0, 144, 0], [0, 0, 6.97]], "electronic_permittivity_tensor": [[20.4, 0, 0], [0, 20.4, 0], [0, 0, 6.93]], "born_charges_e": [{"site": "Te", "mean": 6.21, "tensor": [[9.06, 0, 0], [0, 9.06, 0], [0, 0, 0.5]]}, {"site": "Se", "mean": -3.1, "tensor": [[-4.53, 0, 0], [0, -4.53, 0], [0, 0, -0.25]]}], "infrared_active_frequencies_cm-1": [71, 226], "permittivity_that_each_adds": [82.6, 0.01], "other_optical_frequencies_cm-1": [138, 165], "highest_polar_longitudinal_frequency_cm-1": 226}, "structure": {"cell": {"a": 3.92, "c": 20.69}, "sites": [["Te", "3a", 0, 0, 0], ["Se", "6c", 0, 0, 0.4141]], "relaxed_in": "r²SCAN+rVV10", "starting_structure": "a calculated one from the Open Quantum Materials Database"}, "ground_state": {"method": "r²SCAN+rVV10", "program": "dft", "energy_above_hull_meV_per_atom": 48, "magnetic_order": "none"}, "notes_on_the_results": {"notes": ["The least direct gap is only 0.67 eV in r²SCAN+rVV10, whose gaps are usually too narrow, so the electronic permittivity and the figures that grow with it may be too large. In our tests r²SCAN's ε∞ was 7% above measurement in GaAs, but 29% in Cu₂O, whose band edge has d states.", "Of the 82.6 that the ions add to the mean permittivity, 82.6 comes from the vibration at 71 cm⁻¹ (kinetic energy 55% Te and 45% Se). The polar vibrations' mean frequency, weighted by what each adds and taken over inverse squares, is 71 cm⁻¹.", "The lowest optical vibration's kinetic energy is 55% Te and 45% Se, and the highest one's 55% Te and 45% Se.", "With so narrow a gap the electronic permittivity can be far off.", "The structure's symmetry forbids piezoelectricity.", "The remaining notes are on the crystal's structure and ground state.", "The crystal lies 48 meV per atom above another structure of this formula, one from the Materials Project in space group C2, whose strongest bonds, judged by their lengths, form chains.", "In r²SCAN+rVV10, a gap as narrow as this crystal's is often half the real one, or less."]}, "run_times": {"this_property": ["r²SCAN+rVV10 finite-difference Γ-point phonons with their ground state (3 atoms, 500 k-points): 26 s on 16 vCPUs (Intel Xeon).", "r²SCAN DFPT permittivity and Born charges with their ground state (3 atoms, 500 k-points, further k-points of its own for the field's response): 2.1 min on 4 vCPUs (AMD EPYC).", "Together these used 15 vCPU-minutes."]}}